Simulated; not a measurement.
{"formula": "Ag7Al3", "space_group": "Pm", "property": "plasma frequency and Fermi velocity", "method": {"name": "r²SCAN", "program": "The DFT code and BoltzTraP2 26.3.1", "known_error": "In our tests on 28 metals, its plasma frequencies missed the measured ones by 13% in the median and were mostly too high, most of all in the magnets Fe and FeSn, at 1.7 and 2.6 times the measured."}, "notes": ["BoltzTraP2 interpolated the bands from 7338 irreducible k-points. The sums over the Fermi surface are at 300 K, without spin–orbit coupling. The plasma frequency is Drude's, unscreened. All electrons are taken to have one mean free path λ, which isn't calculated. Correlations that make electrons heavier are left out.", "The remaining notes are on the crystal's structure and ground state.", "The crystal's structure is within 0.1 Å of space group Amm2."], "structure": {"cell": {"a": 4.015, "b": 4.047, "c": 10.428, "beta": 100.92}, "sites": [["Ag", "1a", 0, 0, 0], ["Ag", "1a", 0.1954, 0, 0.3935], ["Ag", "1a", 0.3947, 0, 0.7895], ["Ag", "1a", 0.6009, 0, 0.2025], ["Ag", "1b", 0.2931, 0.5, 0.5852], ["Ag", "1b", 0.4984, 0.5, 0.9968], ["Ag", "1b", 0.8943, 0.5, 0.7884], ["Al", "1a", 0.799, 0, 0.5979], ["Al", "1b", 0.0945, 0.5, 0.1888], ["Al", "1b", 0.6963, 0.5, 0.3943]], "relaxed_in": "r²SCAN", "starting_structure": "a calculated one from the Alexandria database"}, "values": {"plasma_frequency_eV": 6.78, "rms_fermi_velocity_1e5_m_per_s": 10.6, "resistivity_times_mean_free_path_1e-16_ohm_m2": 11.8, "lowest_plasma_frequency_eV": 5.93, "highest_plasma_frequency_eV": 7.33, "resistivity_times_mean_free_path_along_best_axis_1e-16_ohm_m2": 10.4, "resistivity_times_mean_free_path_along_worst_axis_1e-16_ohm_m2": 14.8}, "ground_state": {"method": "r²SCAN", "program": "dft", "energy_above_hull_meV_per_atom": 39, "magnetic_order": "none"}, "notes_on_the_results": {"notes": ["The plasma frequency is 7.33 eV along b, 7.00 along a and 5.93 normal to the ab plane, with a root mean square of 6.78. On their own k-mesh, these sums have 0.26 states per eV and atom at the Fermi level.", "The resistivity times λ is 10.4 × 10⁻¹⁶ Ω m² along b, 11.1 along a and 14.8 normal to the ab plane, with a harmonic mean of 11.8.", "The remaining notes are on the crystal's structure and ground state.", "Another structure of this formula, one from Alexandria in space group C2/m, lies 11 meV per atom below the crystal."]}, "run_times": {"this_property": ["r²SCAN single point with band energies, 18 runs (10 atoms, 288 k-points): from 15 s (bands at 140 k-points) to 41 s (bands at 917 k-points) on 16 vCPUs, summing to 8.8 min.", "BoltzTraP2, band interpolation and Boltzmann transport, 4 runs (10 atoms, 5 bands): from 11 s (140 irreducible k-points) to 43 s (2,620 irreducible k-points) on 4 vCPUs (Intel Xeon), summing to 84 s.", "BoltzTraP2, band interpolation and Boltzmann transport (10 atoms, 5 bands, 7,338 irreducible k-points): 2.7 min on 32 vCPUs (AMD EPYC).", "Together these used 3.9 vCPU-hours."]}}